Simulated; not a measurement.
{"formula": "C17H14FeO3", "space_group": "P-1", "property": "orbital make-up of the electronic states", "method": {"name": "r²SCAN+rVV10, with Löwdin's projections of the states", "program": "our DFT code", "known_error": "In our tests on 61 crystals, our DFT code and VASP agreed within 0.05 eV on a centre and 1 point on a share nine times in ten, but another choice of orbitals often changes a share by 10 to 60% of itself, and typically moves a centre by 0.1 eV, or by 0.3 for an early metal's d and 0.7 for a metal's p."}, "notes": ["Our DFT code projects the states on free atoms' orbitals, made orthogonal by Löwdin's method, and our own script averages over energy, so counts and shares are approximate.", "A shell's centre is the mean energy of the middle 80% of its filled states, over all its element's atoms, and its marks are the means around their 10% and 90% points. Its count includes its share of the bonds, so a formally empty shell has one too.", "Energies are from the valence-band top, and states are counted down to −12 eV. A shell may have gaps between its marks, so its centre is a mean and needn't be a level. Weight in a distant band can pull a mark far out, and the centre too.", "The shares of the highest filled and the lowest empty state are means over any states that are degenerate with them. Those within 0.3 eV can differ, since a flatter band nearby can outweigh that state.", "The rest of the states lies in shells that aren't named, such as most elements' outer s, or in no orbital, as between the atoms. Most metals' empty p shells aren't projected on, so their neighbours' counts and shares take in part of that weight.", "The remaining notes are on the crystal's structure and ground state.", "In a crystal of molecules, the gap in r²SCAN+rVV10 was typically 35 to 45% narrower than by G₀W₀ in our tests."], "caution": "Some of these results are doubtful; see the notes after them.", "structure": {"cell": {"a": 7.597, "b": 8.015, "c": 11.819, "alpha": 98.35, "beta": 103.78, "gamma": 102.63}, "sites": [["Fe", "2i", 0.1813, 0.426, 0.2762], ["H", "2i", -0.0128, 0.925, 0.1356], ["H", "2i", 0.0379, 0.2085, 0.0508], ["H", "2i", 0.0716, 0.9446, 0.3383], ["H", "2i", 0.1253, 0.6595, 0.6323], ["H", "2i", 0.1249, 0.3711, 0.5467], ["H", "2i", 0.1912, 0.6834, 0.8561], ["H", "2i", 0.1699, 0.4031, 0.7346], ["H", "2i", 0.2218, 0.0226, 0.147], ["H", "2i", 0.2625, 0.4401, 0.9522], ["H", "2i", 0.2993, 0.0661, 0.3516], ["H", "2i", 0.299, 0.0606, 0.5321], ["H", "2i", 0.4498, -0.0054, 0.7058], ["H", "2i", 0.4498, 0.257, 0.0492], ["H", "2i", 0.4563, 0.9666, 0.0757], ["C", "2i", 0.0451, 0.7197, 0.6823], ["C", "2i", 0.0454, 0.1978, 0.1421], ["C", "2i", 0.0821, 0.7335, 0.8064], ["C", "2i", 0.1031, 0.0415, 0.1795], ["C", "2i", 0.1097, 0.22, 0.3759], ["C", "2i", 0.1511, 0.0594, 0.3147], ["C", "2i", 0.1668, 0.2614, 0.5054], ["C", "2i", 0.1626, 0.5601, 0.1711], ["C", "2i", 0.2445, 0.6079, 0.3954], ["C", "2i", 0.2583, 0.1699, 0.5745], ["C", "2i", 0.2537, 0.3228, 0.7754], ["C", "2i", 0.3075, 0.1986, 0.7037], ["C", "2i", 0.3048, 0.3432, 0.8982], ["C", "2i", 0.398, 0.3801, 0.282], ["C", "2i", 0.4107, 0.0939, 0.7601], ["C", "2i", 0.4095, 0.2393, 0.9529], ["C", "2i", 0.4613, 0.1142, 0.883], ["O", "2i", 0.1476, 0.643, 0.0994], ["O", "2i", 0.2921, 0.7305, 0.4708], ["O", "2i", 0.4659, 0.6614, 0.7173]], "relaxed_in": "r²SCAN+rVV10", "starting_structure": "a measured one from the Crystallography Open Database"}, "values": {"filled_shells": {"Fe 3d": {"electrons_per_atom": 6.8, "centre_eV": -2.09, "lower_mark_eV": -6.3, "upper_mark_eV": -0.6}, "H 1s": {"electrons_per_atom": 0.7, "centre_eV": -5.99, "lower_mark_eV": -10.2, "upper_mark_eV": -3.0}, "C 2p": {"electrons_per_atom": 2.8, "centre_eV": -5.18, "lower_mark_eV": -9.4, "upper_mark_eV": -1.6}, "O 2p": {"electrons_per_atom": 4.4, "centre_eV": -6.58, "lower_mark_eV": -9.3, "upper_mark_eV": -3.6}}, "shares_within_0.3_eV_of_the_valence_band_top_percent": {"C 2p": 66, "Fe 3d": 21, "O 2p": 4, "H 1s": 2, "the rest": 7}, "shares_within_0.3_eV_of_the_conduction_band_bottom_percent": {"C 2p": 70, "Fe 3d": 18, "O 2p": 3, "H 1s": 1, "the rest": 9}, "shares_of_the_highest_filled_state_percent": {"C 2p": 70, "Fe 3d": 19, "O 2p": 3, "H 1s": 1, "the rest": 6}, "shares_of_the_lowest_empty_state_percent": {"C 2p": 74, "Fe 3d": 15, "O 2p": 3, "the rest": 8}}, "ground_state": {"method": "r²SCAN+rVV10", "program": "our DFT code", "energy_above_hull_meV_per_atom": 218, "magnetic_order": "none"}, "notes_on_the_results": {"notes": ["What a shell has below the lowest energy that is counted, as in the 2s bands of N, O and F, is left out, so its count can be short. That limit may run through a band here, so the marks and centres of H 1s may depend on it.", "The remaining notes are on the crystal's structure and ground state.", "Its volume ends 8% smaller than in the measured structure from which it began. The calculation leaves out thermal and zero-point expansion."]}, "run_times": {"this_property": ["Our DFT code, r²SCAN+rVV10 single point with density of states (70 atoms, 48 k-points, 320-point k-mesh for the density of states): 5.0 min on 16 vCPUs (Intel Xeon)."]}}